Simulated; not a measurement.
{"series": "WCl6*, on the clean faces of conductors", "what_changes": "the face", "about": "These values are gathered from the members' own records, and the series may have further members that aren't given here. A pair of members is compared in the methods that have both. The methods disagree on it if two put it in opposite orders, each by more than any stated margin, and it's otherwise too close to tell if one is within that margin. Signs are counted likewise. A percentage is null where the mean size is within the margin. Agreement between methods doesn't show that they're right.", "quantities": [{"quantity": "the energy of WCl6(g) → WCl6*, in eV", "methods_and_checks": ["Plane-wave PAW DFT. rev-vdW-DF2 made the structures and vibrations, from starts that learned potentials proposed, and r²SCAN+rVV10, optB88-vdW and RPBE are single points on those structures. optB88-vdW is close kin to rev-vdW-DF2, so their agreement shows little, and RPBE has no dispersion, so it binds large fragments too weakly. A star marks what is adsorbed. Each fragment is alone in its cell on a clean face, where a film that grows is crowded and rough. Energies are electronic, with no zero-point energy unless they say so. Against 9 binding energies of H, O and small molecules on Ru, Rh and Ir, derived from measurements, the mean absolute error was 0.33 eV (29% of the mean size) in rev-vdW-DF2, 0.49 (43%) in r²SCAN+rVV10, 0.33 (29%) in optB88-vdW and 0.29 (25%) in RPBE. In rev-vdW-DF2, all of them were too strong. RPBE's error is mostly that of NH₃ and two alkanes, which it binds too weakly or not at all. In rev-vdW-DF2, 7 differences between them of over 0.2 eV (0.61 on average) were 25% off, and 100% had the right sign. So rev-vdW-DF2 missed our pass mark (0.2 eV and 25%, with differences under 50% off and 85% right in sign). Trends between faces are barely tested. No measured case had a halogen, a precursor or a large ligand, or was on Mo or a compound. In all 26 whole reactions that were checked against tabulated enthalpies (of metal halides, carbonyls and RuO₄), all four methods put the way from the gaseous precursor to the film too far uphill, by a mean 1.6 to 1.9 eV a molecule (47% to 57% of the mean size). Their spread doesn't show this error, and how it's shared among the steps is unknown."], "members": [{"member": "W(110)", "note": "In DFT 1 of its 5 starts didn't stay whole, and the lowest of those became WCl4* + 2 Cl*, so this minimum may be a high and short-lived one, whose energy is no guide to how strongly the face binds it.", "rev-vdW-DF2": -3.15, "r²SCAN+rVV10": -3.8, "optB88-vdW": -3.18, "RPBE": -1.64}, {"member": "tetragonal WSi₂(112)", "note": "In DFT 1 of its 5 starts didn't stay whole, and the lowest of those became WCl5* + Cl*, so this minimum may be a high and short-lived one, whose energy is no guide to how strongly the face binds it.", "rev-vdW-DF2": -2.27, "r²SCAN+rVV10": -2.83, "optB88-vdW": -2.41, "RPBE": -1.3}], "agreement": {"margin": 0.05, "all methods but RPBE": {"on_each_member's_sign": {"agree": 2, "disagree": 0}, "on_each_pair's_order": {"agree": 1, "disagree": 0}}, "all methods": {"on_each_member's_sign": {"agree": 2, "disagree": 0}, "on_each_pair's_order": {"agree": 1, "disagree": 0}}, "r²SCAN+rVV10 against rev-vdW-DF2": {"on_each_member's_sign": {"agree": 2, "disagree": 0}, "on_each_pair's_order": {"agree": 1, "disagree": 0}, "mean_difference": -0.605, "mean_absolute_difference_as_percent_of_the_mean_size": 22.3, "mean_absolute_difference_in_changes_between_members_as_percent_of_their_mean_size": 10.2}, "optB88-vdW against rev-vdW-DF2": {"on_each_member's_sign": {"agree": 2, "disagree": 0}, "on_each_pair's_order": {"agree": 1, "disagree": 0}, "mean_difference": -0.085, "mean_absolute_difference_as_percent_of_the_mean_size": 3.1, "mean_absolute_difference_in_changes_between_members_as_percent_of_their_mean_size": 12.5}, "RPBE against rev-vdW-DF2": {"on_each_member's_sign": {"agree": 2, "disagree": 0}, "on_each_pair's_order": {"agree": 1, "disagree": 0}, "mean_difference": 1.24, "mean_absolute_difference_as_percent_of_the_mean_size": 45.8, "mean_absolute_difference_in_changes_between_members_as_percent_of_their_mean_size": 61.4}}}]}